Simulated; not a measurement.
{"formula": "TiSn(BO3)2", "space_group": "R-3", "property": "effective masses", "method": {"name": "r²SCAN without spin–orbit coupling or phonons, as the bare bands' conductivity masses, averaged over each edge's carriers at 300 K", "program": "The DFT code and BoltzTraP2 26.3.1"}, "notes": ["A carrier's mass is the harmonic mean over directions.", "The distance to the next band is the least at one k-point, among the states within 0.1 eV of the edge.", "Coordinates of k are in the reciprocal axes of the conventional cell.", "The remaining notes are on the crystal's structure and ground state.", "The gap in r²SCAN is typically 20 to 30% too narrow, by our tests."], "caution": "Some of these results are doubtful; see the notes after them.", "values": {"electron_mass_mₑ": 4.7, "electron_masses_by_direction_mₑ": {"in the ab plane": 4.3, "along c": 5.7}, "electron_density_of_states_mass_mₑ": 12, "effective_density_of_conduction_states_at_300_K_per_cm3": 1e+21, "conduction_bottom_at": "zone-boundary point k = (0, 0, 1.5)", "distance_to_the_next_conduction_band_eV": 0.01, "hole_mass_mₑ": 1.3, "hole_masses_by_direction_mₑ": {"in the ab plane": 1.4, "along c": 1.2}, "hole_density_of_states_mass_mₑ": 4.4, "effective_density_of_valence_states_at_300_K_per_cm3": 2.3e+20, "valence_top_at": "near k = (0.28, 0.12, 0.7)", "distance_to_the_next_valence_band_eV": 1.38}, "structure": {"cell": {"a": 4.898, "c": 16.073}, "sites": [["Ti", "3a", 0, 0, 0], ["Sn", "3b", 0, 0, 0.5], ["B", "6c", 0, 0, 0.264], ["O", "18f", 0.0266, 0.4233, 0.4048]], "relaxed_in": "r²SCAN", "starting_structure": "a calculated one, made by putting other elements into a structure from the Materials Project or the Crystallography Open Database and relaxing it with the learned potential PET-OMat"}, "ground_state": {"method": "r²SCAN", "program": "dft", "energy_above_hull_meV_per_atom": 66, "magnetic_order": "none"}, "notes_on_the_results": {"notes": ["HSE06 puts the conduction bottom at zone-boundary point k = (0.5, 0, 0.5), so the electrons' masses may differ from these."], "on_the_method": {"known_error": "We have no test on bands as narrow as its electrons', whose masses depend strongly on the functional, and whose real carriers often hop as small polarons, while in our tests the holes' masses of nine semiconductors were 13% off HSE06's."}}, "run_times": {"this_property": ["r²SCAN single point with band energies, 2 runs (10 atoms, 98 k-points): 5 s (bands at 1 k-point) and 9 s (bands at 114 k-points) on 4 vCPUs (AMD EPYC).", "r²SCAN single point with band energies, 4 runs (10 atoms, 98 k-points): from 7 s (bands at 285 k-points) to 10 s (bands at 320 k-points) on 16 vCPUs (AMD EPYC), summing to 32 s.", "BoltzTraP2, band interpolation and Boltzmann transport (10 atoms, 4 bands, 602 irreducible k-points): 12 s on 4 vCPUs (AMD EPYC).", "Together these used 10 vCPU-minutes."]}}